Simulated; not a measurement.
{"formula": "CdGeN2", "space_group": "Pna2_1", "property": "point defect", "of": {"defect": "Ge vacancy"}, "method": {"name": "r²SCAN supercell at one k-point, searched from several starting structures in PBEsol, corrected for its size, and set against HSE06's band edges", "program": "VASP 6.6.1, with our DFT code for the band edges and the permittivity, and pydefect 0.10.1 for the correction", "known_error": "This sort of defect wasn't checked systematically, but donors' levels deeper than 0.1 eV were 0.4 eV from measured ones on average, and anion vacancies' 0.6 eV; formation energies were 0.5 eV off for Schottky and Frenkel pairs, nearly all in halides, and a like calculation of neutral oxygen vacancies was 0.8 eV off."}, "notes": ["Charges from +2 to −4 were calculated, in a supercell of 64 atoms whose images lie 10.4 Å apart. There, at one mean-value k-point, away from Γ, VASP relaxed 66 defect structures with PBEsol, and then, with r²SCAN, the best at each charge that the defect held. A relaxation stops, often at its first step in the second functional, once it is predicted to gain under 4 meV more in the first or 8 meV in the second, and that gain is counted. One that runs out of steps may have up to 50 meV left. The size correction (after Kumagai and Oba) uses a static permittivity of 10.8 to 11.9 by axis.", "At a charge of −2 or above, the vacancy's holes can bond the anions around it in many ways. So further starting structures brought those anions together, or moved one towards the empty site. The most promising new structures, if any, were also relaxed in r²SCAN, and count where it finds them clearly lower. A still lower one isn't ruled out.", "The remaining notes are on the crystal's structure and ground state.", "The gap in r²SCAN is typically 20 to 30% too narrow, by our tests."], "caution": "Some of these results are doubtful; see the notes after them.", "values": {"host_band_gap_eV": 2.27, "stable_charges": null, "transition_levels": [{"charges": "+2/+1", "above_valence_band_eV": null, "below_conduction_band_eV": null}, {"charges": "+1/0", "above_valence_band_eV": null, "below_conduction_band_eV": null}], "formation_energy_with_fermi_level_at_valence_band_top_eV": {"+2": 2.52, "+1": null, "0": 5.82, "-1": 8.75}, "formation_energy_with_fermi_level_in_mid_gap_eV": null, "growth_for_these_energies": {"chemical_potentials_from_elements_at_0_K_eV": {"Ge": -0.3}, "in_equilibrium_with": ["elemental Cd", "solid Ge₃N₄ from the Materials Project"]}, "unpaired_electrons": {"+2": 0, "+1": 1, "0": 0}}, "structure": {"cell": {"a": 5.613, "b": 6.891, "c": 5.425}, "sites": [["Cd", "4a", 0.0789, 0.1236, 0], ["Ge", "4a", 0.0662, 0.6254, 0.0033], ["N", "4a", 0.0475, 0.5928, 0.3435], ["N", "4a", 0.1143, 0.1576, 0.4151]], "relaxed_in": "r²SCAN", "starting_structure": "a calculated one from the Materials Project"}, "ground_state": {"method": "r²SCAN", "program": "our DFT code", "energy_above_hull_meV_per_atom": 0, "magnetic_order": "none"}, "notes_on_the_results": {"notes": ["Aligned by the mean electrostatic potential, HSE06's valence-band top lies 0.56 eV below r²SCAN's, and its conduction-band bottom 0.22 eV above r²SCAN's, whose gap is 1.48 eV with the supercell's settings. Unless it is said below, a deep level stays put while those edges move, so its depth changes by that edge's shift.", "The charges' crossing (+2/0) lies 1.65 eV above the valence-band top.", "At a charge of 0, one N atom nearby moves 2.1 Å, into the empty site, and then has 2 N at 1.26 to 1.39 Å, while one other N atom moves 1.8 Å towards the site, and 4 atoms have between them formed 3 N–N bonds of 1.26 to 1.39 Å. At a charge of +2, one N atom nearby moves 2.5 Å, into the empty site, and then has 3 N at 1.35 to 1.38 Å. At a charge of +1 the defect has the localised electron. 33% of its orbital is on one N, with 29% in all on three more N nearby. The first N's bond to Cd, of 2.81 Å, lengthens by 0.02 Å. Farther out, one Cd at 3.72 Å moves most, by 0.14 Å inwards.", "By these energies the crystal can't form from N₂ at 1000 K and 1 bar (−1.03 eV for N), so the growth that needs the least of that gas is taken, whether or not it is the best.", "The following capture's numbers are only for information, and aren't settled, since the energy of one of its two charges isn't. At a charge of +1 the defect can capture a hole from the valence-band top, which frees 1.48 eV. The atoms then move, by 2.3 amu^½ Å in mass-weighted distance, and give 0.51 eV to phonons, so the emission peaks at 0.97 eV. Of that relaxation, 0.19 eV is the correction for the cell's size, mostly for the ions' polarisation beyond it. The motion and its forces are only those within the cell. By the forces that set off that motion, the phonons' mean energy is 80 meV, and so the Huang–Rhys factor is 6.4. That makes the band 0.48 eV wide at half its height in the cold, and 0.50 eV at 300 K. The two states' parabolas cross 0.45 eV up, which is the classical barrier to capture without light. Any error in HSE06's gap passes into these energies.", "At a charge of +1 the electron is loosely trapped. In our tests such ones came out up to 1.1 eV deeper than in HSE06, so that charge's energy and levels aren't settled. That charge may be the lowest in mid-gap, so the energy there isn't settled.", "These numbers aren't settled, and are only for information. The charges that came out stable are +2, +1 and 0. With the Fermi level at the valence-band top, the formation energy came out at 4.00 eV at a charge of +1. A localised carrier's energy is from an orbital of the distorted cell without it, and moves with its band edge from r²SCAN to HSE06. Counted from the valence-band top, the runs put the level (+2/+1) at 1.48 eV and the level (+1/0) at 1.82 eV. In mid-gap the formation energy came out at 4.79 eV.", "With the Fermi level at the valence-band top, the formation energy is 12.16 eV at a charge of −2, 14.87 eV at −3 and 18.03 eV at −4. By these runs those charges are never stable, and in a larger cell the defect may not keep them.", "At a charge of +2 it has in effect become N on Ge's site beside a vacancy of N. No barrier to that change was calculated, so a plain vacancy may persist, with other levels. Only the nearest neighbours are listed, so longer bonds may be left out."]}, "run_times": {"this_property": ["Our DFT code, r²SCAN single point (16 atoms, 48 k-points): 8 s on 4 vCPUs (Intel Xeon 6975P-C).", "Our DFT code, HSE06 single point with band energies (16 atoms, 90 k-points, bands at 1 k-point): 1.9 min on 16 vCPUs (AMD EPYC).", "Our DFT code, r²SCAN single point with band energies (16 atoms, 108 k-points, bands at 4 k-points): 14 s on 4 vCPUs (AMD EPYC 9R45).", "Our DFT code, r²SCAN DFPT Γ-point phonons, permittivity and Born charges with their ground state (16 atoms, 120 k-points, further k-points of its own for the field's response): 9 s on one H100 GPU.", "pydefect, finite-size charge corrections, 62 runs: 2 to 3 s each on 4 vCPUs, summing to 2.6 min.", "Its runs, timed or not, include those on the perfect crystal, and any on an element, but not those behind its hull of competing phases."]}}